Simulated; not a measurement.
{"formula": "MnIn2F6", "space_group": "P-1", "property": "dielectric response", "method": {"name": "r²SCAN+U (U = 1.7 eV on Mn) finite displacements for the vibrations and the Born charges, by forces and Berry phases, and HSE06 perturbation theory for the electronic permittivity, at 0 K, in its magnetic order", "program": "dft", "known_error": "In our tests of this method on magnetic insulators in which HSE06 gave a value, most of them with a U, the electronic permittivity was typically 5% from the measured one (12 crystals, whose mean errors reached 10%), and the static one typically 7% (15, many measured at room temperature, whose mean errors reached 21%)."}, "notes": ["Perturbation theory here doesn't take r²SCAN with spin, so the electronic permittivity is HSE06's, on the same structure.", "The indices and the reflectance, at normal incidence, hold well below the gap and above the vibrations, and the polarisability is by Clausius and Mossotti's relation. A single permittivity is a mean over directions, and the single index and the reflectance follow from the mean electronic permittivity. The principal indices are listed lowest first, and the birefringence is their spread.", "Tensors have x along a and y in the plane of a and b, and a Born tensor is that of the atom at its site's listed position, with a row for each direction of the field. An element's sites are numbered in the structure's order.", "The listed frequencies are harmonic, at Γ and transverse, with each degenerate set given once. Stability away from Γ wasn't calculated.", "The remaining notes are on the crystal's structure and ground state.", "In our tests on five chlorides and bromides, the gap in r²SCAN with a U was up to 1.5 eV too narrow. We have tested no fluoride, whose gap may be several eV too narrow.", "r²SCAN+U can choose the wrong magnetic order, or give one to a crystal that really has none."], "structure": {"cell": {"a": 4.847, "b": 4.965, "c": 5.698, "alpha": 111.42, "beta": 101.65, "gamma": 89.95}, "sites": [["Mn", "1a", 0, 0, 0], ["In", "2i", 0.4217, 0.3777, 0.6549], ["F", "2i", 0.0629, 0.5995, 0.7636], ["F", "2i", 0.241, 0.9535, 0.3482], ["F", "2i", 0.3626, 0.24, 0.952]], "relaxed_in": "r²SCAN+U (U = 1.7 eV on Mn)", "starting_structure": "a calculated one from the Alexandria database"}, "values": {"static_permittivity": 13.2, "electronic_permittivity": 3.01, "ionic_permittivity": 10.1, "refractive_index": 1.73, "principal_refractive_indices": [1.647, 1.703, 1.846], "birefringence": 0.199, "reflectance_below_the_gap": 0.072, "electronic_polarisability_Å3_per_formula_unit": 11.9, "static_permittivity_tensor": [[13.0, -1.2, 2.8], [-1.2, 13.1, -1.9], [2.8, -1.9, 13.4]], "electronic_permittivity_tensor": [[2.79, 0.1, -0.17], [0.1, 3.14, -0.23], [-0.17, -0.23, 3.09]], "born_charges_e": [{"site": "Mn", "mean": 2.48, "tensor": [[2.39, -0.19, 0.07], [0.15, 2.42, 0.11], [0.07, 0.23, 2.64]]}, {"site": "In", "mean": 2.83, "tensor": [[2.68, -0.1, -0.15], [-0.22, 2.92, 0.07], [-0.22, -0.07, 2.89]]}, {"site": "F1", "mean": -1.3, "tensor": [[-1.81, 0.49, 0.27], [0.17, -0.96, -0.19], [0.33, -0.32, -1.14]]}, {"site": "F2", "mean": -1.41, "tensor": [[-1.01, 0.07, -0.36], [0.31, -2.02, -0.33], [-0.3, 0.12, -1.19]]}, {"site": "F3", "mean": -1.36, "tensor": [[-1.05, -0.36, 0.21], [-0.34, -1.16, 0.39], [0.15, 0.15, -1.88]]}], "infrared_active_frequencies_cm-1": [95, 127, 131, 161, 188, 195, 241, 249, 274, 296, 371, 450], "permittivity_that_each_adds": [3.23, 1.51, 1.49, 0.13, 0.85, 0.43, 0.28, 0.94, 0.46, 0.08, 0.43, 0.33], "other_optical_frequencies_cm-1": [77, 130, 145, 196, 215, 243, 253, 272, 277, 338, 370, 475], "highest_polar_longitudinal_frequency_cm-1": 547}, "ground_state": {"method": "r²SCAN+U", "program": "dft", "energy_above_hull_meV_per_atom": 4, "magnetic_order": "antiferromagnetic"}, "notes_on_the_results": {"notes": ["Of the 10.1 that the ions add to the mean permittivity, 3.23 comes from the vibration at 95 cm⁻¹ (kinetic energy 81% F and 10% In), 1.51 from that at 127 cm⁻¹ (51% F, 25% Mn and 24% In) and 1.49 from that at 131 cm⁻¹ (47% F, 40% Mn and 13% In). The polar vibrations' mean frequency, weighted by what each adds and taken over inverse squares, is 129 cm⁻¹.", "The lowest optical vibration's kinetic energy is 92% In, and the highest one's 95% F.", "The structure's symmetry forbids piezoelectricity.", "For comparison, the crystal was relaxed again and calculated wholly in PBEsol, with a U of 3.9 eV on Mn. Its volume there is 0.6% larger. Its gap on the k-mesh is then 2.37 eV. That gives a mean electronic permittivity of 3.46 and a static one of 14.5, with the lowest vibration at 75 cm⁻¹. That relaxation, and any run in PBEsol with phonons or Berry phases, count in this record's times, but not in its values."]}, "run_times": {"this_property": ["r²SCAN+U finite-difference Γ-point phonons with their ground state (18 atoms, 72 k-points, spin-polarised): 5.0 min on 16 vCPUs (AMD EPYC).", "r²SCAN+U single point with Berry-phase polarisation, 28 runs (18 atoms, 120 k-points, spin-polarised): 12 to 37 s each on 16 vCPUs, summing to 12 min.", "HSE06 single point (18 atoms, 18 k-points, spin-polarised): 19 s on 16 vCPUs (AMD EPYC).", "HSE06 DFPT permittivity and Born charges with their ground state (18 atoms, 18 k-points, further k-points of its own for the field's response, spin-polarised): 4.0 min on 32 vCPUs (AMD EPYC).", "PBEsol+U single point (18 atoms, 40 k-points, spin-polarised): 13 s on 4 vCPUs (AMD EPYC).", "PBEsol+U single point (18 atoms, 168 k-points, spin-polarised): 16 s on 16 vCPUs (AMD EPYC).", "PBEsol+U relaxation (18 atoms, 40 k-points, spin-polarised, 6 steps): 11 s on 16 vCPUs (AMD EPYC).", "PBEsol+U single point with band energies, 2 runs (18 atoms, 168 k-points, spin-polarised): 20 s (bands at 29 k-points) and 30 s (bands at 155 k-points) on 16 vCPUs (AMD EPYC).", "PBEsol+U DFPT Γ-point phonons, permittivity and Born charges with their ground state (18 atoms, 72 k-points, further k-points of its own for the field's response, spin-polarised): 1.8 min on 16 vCPUs (AMD EPYC).", "Together these used 7.6 vCPU-hours."]}}